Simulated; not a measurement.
{"formula": "RbKUCl6", "space_group": "P-31c", "property": "band gap", "method": {"name": "HSE06, without phonons or spin–orbit coupling", "program": "dft", "known_error": "We have no test on such magnets, and in our tests on four magnetic dioxides of actinides HSE06 missed the measured gap by 0.3 eV on average."}, "notes": ["Spin–orbit coupling, which is left out, splits a partly filled f shell, and may change this gap markedly.", "The remaining notes are on the crystal's structure and ground state.", "The ground state's moments on uranium are the spins alone, without the orbital moments that spin–orbit coupling brings. The real moments on uranium, and their order, may be quite different, or they may vanish.", "r²SCAN+U can choose the wrong magnetic order, or give one to a crystal that really has none."], "caution": "Some of these results are doubtful; see the notes after them.", "structure": {"cell": {"a": 7.698, "c": 12.971}, "sites": [["Rb", "2b", 0, 0, 0], ["K", "2c", "1/3", "2/3", 0.25], ["U", "2d", "2/3", "1/3", 0.25], ["Cl", "12i", 0.0486, 0.3904, 0.6329]], "relaxed_in": "r²SCAN+U (U = 1 eV on uranium)", "starting_structure": "a calculated one from the Alexandria database"}, "values": {"band_gap_eV": 3.33, "gap_type": "direct", "valence_top_at": "M", "conduction_bottom_at": "M", "least_direct_gap_eV": 3.33, "band_gap_with_spin_orbit_eV": null, "sizes_of_the_largest_moments_within_atomic_spheres_μB": {"U": 1.88}}, "ground_state": {"method": "r²SCAN+U", "program": "dft", "energy_above_hull_meV_per_atom": 16, "band_gap_eV": 1.93, "band_gap_with_spin_orbit_eV": 1.59, "magnetic_order": "ferromagnetic", "kind_of_order_is_decided_in_this_method": false}, "notes_on_the_results": {"notes": ["Both edges belong to the majority spin.", "HSE06's state is the lower of two that were found with the d or f orbitals filled differently, by 92 meV per atom.", "HSE06 with spin–orbit coupling isn't set up here for magnets. The change that the coupling makes in r²SCAN+U would leave a gap of 2.99 eV, but what it does to this partly filled shell there needn't hold in HSE06.", "The remaining notes are on the crystal's structure and ground state.", "The magnetic order is undecided, since the lowest states are too close to rank with confidence. The spins lie 7.7 Å or more apart and hardly couple, so they would be paramagnetic at all but the lowest temperatures."]}, "run_times": {"this_property": ["HSE06 single point with band energies (18 atoms, 12 k-points, bands at 2 k-points, spin-polarised): 5.8 min on 16 vCPUs (Intel Xeon).", "HSE06 single point with band energies (18 atoms, 12 k-points, bands at 2 k-points, spin-polarised): 2.2 min on 32 vCPUs (Intel Xeon).", "PBEsol+U single point, 2 runs (18 atoms, 2×2×2 k-mesh, spin-polarised): 27 to 33 s each on 4 vCPUs (Intel Xeon).", "PBEsol+U search for the lowest filling of the orbitals (18 atoms, 2×2×2 k-mesh, spin-polarised, light settings): 1.9 min on 4 vCPUs (Intel Xeon).", "Together these used 2.9 vCPU-hours."]}}